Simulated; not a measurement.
{"formula": "CuS2", "space_group": "C2/m", "property": "relaxed structure and formation energy", "method": {"name": "r²SCAN", "program": "dft", "known_error": "On compounds other than oxides and halides in our tests, it missed measured formation enthalpies by 0.06 eV per atom and volumes by 1.6% on average. Its competing phases and elements may have used any of our builds. Put on one zero, their energies agreed within 0.13 meV per atom in nine of ten, but about one magnetic run in fifty ended in another state."}, "notes": ["A learned potential took the relaxation's first steps, and DFT finished it. No distortion of lower symmetry was looked for, except any that an order of spins or orbitals brings, so the crystal may be unstable against one.", "The hull is built from a list of measured and predicted phases of these elements, in the same method. Most of those were relaxed by a learned potential and then loosely by DFT, which in a few left the potential's cell as it was.", "In our tests the cohesive energies of 22 transition metals missed by 0.4 eV per atom on average, and a compound carries its elements' errors in proportion.", "The states at the Fermi level are averaged over about 0.1 eV.", "A label such as Cu1 counts that element's sites, in the structure's order.", "The formation energy is relative to fcc Cu and orthorhombic S₈."], "values": {"formation_energy_eV_per_atom": -0.167, "energy_above_hull_meV_per_atom": 28, "cohesive_energy_eV_per_atom": 3.43, "band_gap_eV": 0.0, "states_at_fermi_level_per_eV_per_atom": 0.43, "unenhanced_sommerfeld_coefficient_mJ_per_K2_per_mol_of_atoms": 1.0, "density_g_per_cm3": 4.24, "volume_Å3_per_atom": 16.66, "magnetic_order": "none", "dimensions_of_bonding": 3, "is_polar": false, "nearest_neighbours_Å": {"S–S": 2.02, "Cu–S": 2.39}, "neighbours": {"Cu1": "6 S (4 at 2.43 and 2 at 2.51 Å) [CuS₆ octahedron, angles 85 to 95°]", "Cu2": "6 S (2 at 2.39, 3 at 2.44 and 1 at 2.54 Å) [CuS₆ octahedron, angles 78 to 98°]", "S1": "1 S at 2.02 Å and 3 Cu (2 at 2.39 and 1 at 2.51 Å)", "S2": "1 S at 2.02 Å and 3 Cu (2 at 2.44 and 1 at 2.54 Å)", "S3": "1 S at 2.03 Å and 3 Cu (2 at 2.43 and 1 at 2.44 Å)"}, "shortest_distances_of_other_pairs_Å": {"Cu–Cu": 3.56}, "lowest_mixture_of_other_formulas": [{"formula": "CuS", "space_group": "R-3m", "share_of_atoms": 0.667, "formation_energy_eV_per_atom": -0.293, "structure_is_from": "our own calculations"}, {"formula": "S", "share_of_atoms": 0.333}], "energy_above_that_mixture_meV_per_atom": 28}, "measured": ["Measured on CuS2 (Pa-3): band gap 0 eV (a metal, no gap).", "Measured on CuS2 (pyrite, Pa-3): band gap 0 eV (a metal, no gap).", "Measured on CuS2 (pyrite type, Pa-3): density 4.24 g/cm³.", "Measured on CuS2 (P21): volume 15.50 Å³/atom (293 K, diffraction)."], "structure": {"cell": {"a": 18.02, "b": 3.564, "c": 4.713, "beta": 97.69}, "sites": [["Cu", "2a", 0, 0, 0], ["Cu", "4i", 0.3388, 0, 0.4085], ["S", "4i", 0.1331, 0, 0.8967], ["S", "4i", 0.1972, 0, 0.2835], ["S", "4i", 0.4666, 0, 0.6572]], "relaxed_in": "r²SCAN", "before_relaxation": {"source": "a calculated one from the Alexandria database", "space_group": "C2/m", "cell": {"a": 18.432, "b": 3.589, "c": 4.683, "beta": 97.48}, "sites": [["Cu", "2a", 0, 0, 0], ["Cu", "4i", 0.3398, 0, 0.413], ["S", "4i", 0.1333, 0, 0.895], ["S", "4i", 0.1959, 0, 0.2855], ["S", "4i", 0.4677, 0, 0.6605]]}}, "notes_on_the_results": {"notes": ["Through its 6 S, Cu1 shares edges with 2 Cu, and corners with 8 Cu (Cu–S–Cu 114 to 117°). Through its 6 S, Cu2 shares edges with 4 Cu, and corners with 4 Cu (Cu–S–Cu 114 to 117°).", "Another structure of this formula, one from the Materials Project in space group Pnnm, lies 20 meV per atom below the crystal. That structure has a formation energy of −0.187 eV per atom and 16.4 Å³ per atom, and is listed with 6 atoms in its primitive cell. On its own mesh of k-points, that structure's gap is zero in r²SCAN. The Materials Project or the COD lists a sample in that space group.", "The CuS in the mixture lies 8 meV per atom below a measured form, which is in space group P6_3/mmc (COD 9009723).", "No lower state came from starting with parallel or opposed spins."]}, "run_times": {"relaxation_and_ground_state": ["The learned potential PET-MAD, first guess at the structure, which DFT may not use (9 atoms): 11 s on 4 vCPUs (AMD EPYC).", "r²SCAN single point, 4 runs (9 atoms): from 12 s (64 k-points, spin-polarised) to 18 s (240 k-points, light settings) on 4 vCPUs (Intel Xeon), summing to 64 s.", "r²SCAN single point, 10 runs: from 6 s (9 atoms, 225 k-points, spin-polarised, light settings) to 18 s (18 atoms, 120 k-points, spin-polarised, light settings) on 16 vCPUs, summing to 1.8 min.", "r²SCAN relaxation (9 atoms, 324 k-points, 6 steps): 20 s on 16 vCPUs (Intel Xeon).", "r²SCAN single point with band energies (9 atoms, 336 k-points, bands at 368 k-points): 11 s on 16 vCPUs (Intel Xeon).", "Together these used 41 vCPU-minutes."]}}